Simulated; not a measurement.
{"formula": "Pd6Au5Sn", "space_group": "Immm", "property": "electric field gradients and quadrupole couplings", "method": {"name": "r²SCAN", "program": "our DFT code", "known_error": "These runs use's own PAW data, which differ from the ground state's."}, "notes": ["The gradients are for atoms at rest. Vzz is the tensor's principal value of largest size. A coupling is the size of eQVzz/h, for the isotope's tabulated quadrupole moment Q (Stone, IAEA, INDC(NDS)-0833, 2021). A site's number counts its element's sites in the structure's order.", "Spin–orbit coupling is left out, which can move the gradients at and beside Au and Sn. In our tests it moved some heavy elements' by next to nothing, and Bi's in Bi₂Se₃ by over half."], "caution": "Some of these results are doubtful; see the notes after them.", "structure": {"cell": {"a": 4.285, "b": 7.219, "c": 12.727}, "sites": [["Pd", "4g", 0, 0.2649, 0], ["Pd", "8l", 0, 0.2422, 0.3378], ["Au", "2b", 0, 0.5, 0.5], ["Au", "4i", 0, 0, 0.163], ["Au", "4j", 0.5, 0, 0.3225], ["Sn", "2c", 0.5, 0.5, 0]], "relaxed_in": "r²SCAN", "starting_structure": "a calculated one from the Alexandria database"}, "values": {"sites": {"Pd1": {"Vzz_1e21_V_per_m2": -4.72, "asymmetry": 0.06, "isotope": "105Pd", "quadrupole_coupling_size_MHz": 75.3, "highest_NQR_line_MHz": 22.6}, "Pd2": {"Vzz_1e21_V_per_m2": 3.88, "asymmetry": 0.15, "isotope": "105Pd", "quadrupole_coupling_size_MHz": 61.9, "highest_NQR_line_MHz": 18.5}, "Au1": {"Vzz_1e21_V_per_m2": -3.85, "asymmetry": 0.22, "Vzz_axis": "along c", "isotope": "197Au", "quadrupole_coupling_size_MHz": 50.9, "highest_NQR_line_MHz": 25.7}, "Au2": {"Vzz_1e21_V_per_m2": 1.38, "asymmetry": 0.21, "Vzz_axis": "along b", "isotope": "197Au", "quadrupole_coupling_size_MHz": 18.3, "highest_NQR_line_MHz": 9.22}, "Au3": {"Vzz_1e21_V_per_m2": 3.88, "asymmetry": 0.05, "Vzz_axis": "along c", "isotope": "197Au", "quadrupole_coupling_size_MHz": 51.3, "highest_NQR_line_MHz": 25.7}, "Sn": {"Vzz_1e21_V_per_m2": -6.97, "asymmetry": 0.36}}}, "ground_state": {"method": "r²SCAN", "program": "our DFT code", "energy_above_hull_meV_per_atom": 5, "magnetic_order": "none"}, "notes_on_the_results": {"notes": ["At Au1, a coarser mesh of k-points changes the gradient by 9%.", "At Au2, a coarser mesh of k-points changes the gradient by 17%.", "By Löwdin's projections in our DFT code, Au1's d orbitals hold 9.75 electrons, and dxy + dx²−y² − (dxz + dyz)/2 − dz² is 0.00, with z along the axis of Vzz; Au2's d orbitals hold 9.75 electrons, and dxy + dx²−y² − (dxz + dyz)/2 − dz² is 0.00, with z along the axis of Vzz; Au3's d orbitals hold 9.73 electrons, and dxy + dx²−y² − (dxz + dyz)/2 − dz² is +0.01, with z along the axis of Vzz. These counts move charge from anions to cations, so they compare only between sites with like neighbours, and to about 0.03 electron. A positive imbalance makes Vzz more positive, but uneven p orbitals, which aren't counted, often outweigh it.", "The gradient at Pd1 and Pd2 is what is left of large parts that cancel. In our repeats of gradients over 0.3 × 10²¹ V/m² that passed our other checks, our DFT code's and VASP's sizes differed by over a quarter at 3 of 36 sites of Pd.", "The gradient at Au1, Au2 and Au3 is less sure than the known error says. Those of linear gold(I) were 11 to 38% too small, and those of square-planar gold(III) up to 1.9 mm/s off, most of all where the measured one is near zero.", "At Pd1, Pd2 and Sn, a coarser mesh of k-points may change the gradient by up to a quarter, or by 0.04 × 10²¹ V/m² where it is small."]}, "run_times": {"this_property": ["Our DFT code, r²SCAN single point with electric field gradients (12 atoms, 960 k-points): 74 s on 4 vCPUs (Intel Xeon).", "Our DFT code, r²SCAN single point with electric field gradients on a coarser k-mesh as a check (12 atoms, 480 k-points): 30 s on 4 vCPUs (Intel Xeon).", "Our DFT code, r²SCAN single point (12 atoms, 480 k-points): 20 s on 16 vCPUs (Intel Xeon).", "Together these used 12 vCPU-minutes."]}}